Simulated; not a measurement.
{"formula": "CsRb2RuCl6", "space_group": "R-3m", "property": "Mössbauer parameters", "of": {"nucleus": "99Ru"}, "method": {"name": "r²SCAN+rVV10", "program": "dft", "known_error": "In our tests its isomer shifts missed 11 measured ones by 0.06 mm/s on average, of a range of 1.9."}, "notes": ["The parameters are for atoms at rest. Velocities are for the γ ray of 89.4 keV. The coupling is eQVzz, for the excited level's tabulated quadrupole moment Q of +231 mb (Stone, IAEA, INDC(NDS)-0833, 2021). A site's number counts its element's sites in the structure's order.", "The hyperfine field rests on the calculated magnetic order, leaves out its orbital and dipolar parts, which can be as large, and isn't given as a value. In our tests on two oxides, with parallel spins, it was 0.9 and 2.9 times the measured one.", "The isomer shift is against Ru metal, from the density at the nucleus by a straight line that is fitted to the measured shifts of 11 sites. Four of those are complex ions, which we calculated in salts of our own choice. We haven't compared this nucleus's calculated couplings with measured ones.", "The gradients are those of the magnetic state, whose order, uneven filling of the orbitals or slight distortion can give a site a gradient or an asymmetry that the structure's symmetry forbids.", "The gradient at Ru depends on how its open d shell is filled, which spin–orbit coupling, left out here, can change. In our tests on four salts of Fe with nearly degenerate d orbitals, the splittings were mostly 1.6 to 3 times too large.", "The remaining notes are on the crystal's structure and ground state.", "Without a U, the gap in r²SCAN+rVV10 of a compound with moments on an open d shell can be several times too narrow.", "r²SCAN+rVV10 can choose the wrong magnetic order, or give one to a crystal that really has none."], "caution": "The crystal's structure or ground state is in some doubt; see the notes after the results.", "values": {"sites": {"Ru1": {"isomer_shift_mm_per_s": -0.66, "quadrupole_coupling_mm_per_s": 1.41, "Vzz_1e21_V_per_m2": 18.2, "asymmetry": 0.15, "Vzz_axis": "at 54° to its shortest bond (to Cl)", "contact_hyperfine_field_T": null}, "Ru2": {"isomer_shift_mm_per_s": -0.65, "quadrupole_coupling_mm_per_s": 1.42, "Vzz_1e21_V_per_m2": 18.3, "asymmetry": 0.08, "Vzz_axis": "at 54° to its shortest bond (to Cl)", "contact_hyperfine_field_T": null}}, "mean_isomer_shift_mm_per_s": -0.65}, "structure": {"cell": {"a": 7.03, "c": 48.883}, "sites": [["Cs", "6c", 0, 0, 0.085], ["Rb", "6c", 0, 0, 0.1887], ["Rb", "6c", 0, 0, 0.3556], ["Ru", "3a", 0, 0, 0], ["Ru", "3b", 0, 0, 0.5], ["Cl", "18h", 0.1578, 0.8422, 0.5285], ["Cl", "18h", 0.1592, 0.8408, 0.9716]], "relaxed_in": "r²SCAN+rVV10", "starting_structure": "a calculated one from the Alexandria database"}, "ground_state": {"method": "r²SCAN+rVV10", "program": "dft", "energy_above_hull_meV_per_atom": 63, "magnetic_order": "ferromagnetic", "kind_of_order_is_decided_in_this_method": false}, "notes_on_the_results": {"notes": ["At Ru1 the calculation gives a contact hyperfine field of −19.8 T, counted as positive along the crystal's net spin moment.", "At Ru2 the calculation gives a contact hyperfine field of −19.7 T, counted as positive along the crystal's net spin moment.", "By Löwdin's projections, Ru1's d orbitals hold 6.78 electrons, and dxy + dx²−y² − (dxz + dyz)/2 − dz² is +0.56, with z along the axis of Vzz; Ru2's d orbitals hold 6.77 electrons, and dxy + dx²−y² − (dxz + dyz)/2 − dz² is +0.56, with z along the axis of Vzz. These counts move charge from anions to cations, so they compare only between sites with like neighbours, and to about 0.03 electron. A positive imbalance makes Vzz more positive, but uneven p orbitals, which aren't counted, often outweigh it.", "The remaining notes are on the crystal's structure and ground state.", "The magnetic order is undecided, since the lowest states are too close to rank with confidence. The spins lie 7.0 Å or more apart and hardly couple, so they would be paramagnetic at all but the lowest temperatures.", "A distortion to a lower symmetry shifts atoms by up to 0.01 Å, which is averaged out in the structure that is given.", "The ground state leaves out spin–orbit coupling, which is strong on Ru, and can change or remove the moments, and with them the order and any gap."]}, "run_times": {"this_property": ["r²SCAN+rVV10 single point with electric field gradients (20 atoms, 64 k-points, spin-polarised): 9.8 min on 16 vCPUs (Intel Xeon).", "r²SCAN+rVV10 single point (20 atoms, 64 k-points, spin-polarised): 11 min on 16 vCPUs (Intel Xeon).", "Together these used 5.5 vCPU-hours."]}}